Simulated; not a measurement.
{"series": "Ions by the loss of F from MF4Cl, in the gas", "what_changes": "the central atom, M", "about": "These values are gathered from the members' own records, and the series may have further members that aren't given here. A pair of members is compared in the methods that have both. The methods disagree on it if two put it in opposite orders, each by more than any stated margin, and it's otherwise too close to tell if one is within that margin. Signs are counted likewise. A percentage is null where the mean size is within the margin. Agreement between methods doesn't show that they're right.", "quantities": [{"quantity": "the threshold at 0 K of dissociative attachment, with the electron on what is lost, in eV", "methods_and_checks": ["A threshold is the least energy that an electron has to bring for the parts at rest, with no barrier or resonance calculated, and a negative one means that the step gives out energy. Single points in PySCF, in a triple-zeta basis with diffuse functions (quadruple zeta for CCSD(T)), on ωB97X-D3(BJ) structures, with a shared spin–orbit shift and, unless the value is vertical, zero-point energy. A member may never have been made. Each ion has the lowest form that any start reached. Other isomers weren't searched for, and may lie lower. Thresholds of attachment aren't checked against measurements."], "members": [{"member": "e⁻ + NbF4Cl → NbF3Cl + F⁻", "ωB97M-V": 1.7, "PBE0-D3(BJ)": 1.77, "r²SCAN-D4": 2.07, "B2GP-PLYP-D3(BJ)": 1.78, "CCSD(T)": 1.81}, {"member": "e⁻ + TaF4Cl → TaF3Cl + F⁻", "ωB97M-V": 2.51, "PBE0-D3(BJ)": 2.55, "r²SCAN-D4": 2.71, "B2GP-PLYP-D3(BJ)": 2.56, "CCSD(T)": 2.56}, {"member": "e⁻ + MoF4Cl → MoF3Cl + F⁻", "ωB97M-V": 0.46, "PBE0-D3(BJ)": 0.55, "r²SCAN-D4": 0.9, "B2GP-PLYP-D3(BJ)": 0.54, "CCSD(T)": 0.54}, {"member": "e⁻ + WF4Cl → WF3Cl + F⁻", "note": "The triplet of WF3Cl lies too close to its singlet to be sure of its spin.", "ωB97M-V": 1.45, "PBE0-D3(BJ)": 1.66, "r²SCAN-D4": 1.75, "B2GP-PLYP-D3(BJ)": 1.49, "CCSD(T)": 1.41}, {"member": "e⁻ + SF4Cl → SF3Cl + F⁻", "ωB97M-V": -1.51, "PBE0-D3(BJ)": -1.26, "r²SCAN-D4": -1.1, "B2GP-PLYP-D3(BJ)": -1.54, "CCSD(T)": -1.53}], "agreement": {"margin": 0.05, "all methods": {"on_each_member's_sign": {"agree": 5, "disagree": 0}, "on_each_pair's_order": {"agree": 10, "disagree": 0}}, "PBE0-D3(BJ) against ωB97M-V": {"on_each_member's_sign": {"agree": 5, "disagree": 0}, "on_each_pair's_order": {"agree": 10, "disagree": 0}, "mean_difference": 0.132, "mean_absolute_difference_as_percent_of_the_mean_size": 8.7, "mean_absolute_difference_in_changes_between_members_as_percent_of_their_mean_size": 6.0}, "r²SCAN-D4 against ωB97M-V": {"on_each_member's_sign": {"agree": 5, "disagree": 0}, "on_each_pair's_order": {"agree": 10, "disagree": 0}, "mean_difference": 0.344, "mean_absolute_difference_as_percent_of_the_mean_size": 22.5, "mean_absolute_difference_in_changes_between_members_as_percent_of_their_mean_size": 6.4}, "B2GP-PLYP-D3(BJ) against ωB97M-V": {"on_each_member's_sign": {"agree": 5, "disagree": 0}, "on_each_pair's_order": {"agree": 10, "disagree": 0}, "mean_difference": 0.044, "mean_absolute_difference_as_percent_of_the_mean_size": 3.7, "mean_absolute_difference_in_changes_between_members_as_percent_of_their_mean_size": 2.8}, "CCSD(T) against ωB97M-V": {"on_each_member's_sign": {"agree": 5, "disagree": 0}, "on_each_pair's_order": {"agree": 10, "disagree": 0}, "mean_difference": 0.036, "mean_absolute_difference_as_percent_of_the_mean_size": 3.9, "mean_absolute_difference_in_changes_between_members_as_percent_of_their_mean_size": 4.3}}}, {"quantity": "the threshold at 0 K of dissociative ionisation, in eV", "methods_and_checks": ["A threshold is the least energy that an electron has to bring for the parts at rest, with no barrier or resonance calculated, and a negative one means that the step gives out energy. Single points in PySCF, in a triple-zeta basis with diffuse functions (quadruple zeta for CCSD(T)), on ωB97X-D3(BJ) structures, with a shared spin–orbit shift and, unless the value is vertical, zero-point energy. A member may never have been made. Each ion has the lowest form that any start reached. Other isomers weren't searched for, and may lie lower. The check that follows covers only the members that are marked as within it. On 16 measured thresholds of dissociative ionisation (of halomethanes, three hydrides and three carbonyls), ωB97M-V is off by a mean of 0.25 eV (2.1%), which passes the limit of 3% that was set beforehand, as do its trends."], "members": [{"member": "e⁻ + TaF4Cl → TaF3Cl⁺ + F + 2 e⁻", "ωB97M-V": 13.38, "PBE0-D3(BJ)": 13.24, "r²SCAN-D4": 13.39, "B2GP-PLYP-D3(BJ)": 13.35, "CCSD(T)": 13.39}, {"member": "e⁻ + MoF4Cl → MoF3Cl⁺ + F + 2 e⁻", "ωB97M-V": 13.2, "PBE0-D3(BJ)": 13.07, "r²SCAN-D4": 13.22, "B2GP-PLYP-D3(BJ)": 13.12, "CCSD(T)": 13.21}, {"member": "e⁻ + WF4Cl → WF3Cl⁺ + F + 2 e⁻", "ωB97M-V": 13.41, "PBE0-D3(BJ)": 13.25, "r²SCAN-D4": 13.35, "B2GP-PLYP-D3(BJ)": 13.34, "CCSD(T)": 13.39}, {"member": "e⁻ + SF4Cl → SF3Cl⁺ (as loosely held pieces) + F + 2 e⁻", "note": "SF3Cl⁺ has 1 stretched or broken S–Cl bond (2.97 Å). Without the long bond, its pieces are SF3 (Hirshfeld charge +0.87) and Cl (Hirshfeld charge +0.13). So this value isn't comparable with an intact ion's.", "ωB97M-V": 12.19, "PBE0-D3(BJ)": 12.4, "r²SCAN-D4": 12.68, "B2GP-PLYP-D3(BJ)": 12.11, "CCSD(T)": 12.13}], "agreement": {"margin": 0.05, "all methods": {"on_each_member's_sign": {"agree": 4, "disagree": 0}, "on_each_pair's_order": {"agree": 5, "disagree": 0, "too_close_to_tell": 1}}, "PBE0-D3(BJ) against ωB97M-V": {"on_each_member's_sign": {"agree": 4, "disagree": 0}, "on_each_pair's_order": {"agree": 5, "disagree": 0, "too_close_to_tell": 1}, "mean_difference": -0.055, "mean_absolute_difference_as_percent_of_the_mean_size": 1.2, "mean_absolute_difference_in_changes_between_members_as_percent_of_their_mean_size": 29.2}, "r²SCAN-D4 against ωB97M-V": {"on_each_member's_sign": {"agree": 4, "disagree": 0}, "on_each_pair's_order": {"agree": 5, "disagree": 0, "too_close_to_tell": 1}, "mean_difference": 0.115, "mean_absolute_difference_as_percent_of_the_mean_size": 1.1, "mean_absolute_difference_in_changes_between_members_as_percent_of_their_mean_size": 43.2}, "B2GP-PLYP-D3(BJ) against ωB97M-V": {"on_each_member's_sign": {"agree": 4, "disagree": 0}, "on_each_pair's_order": {"agree": 5, "disagree": 0, "too_close_to_tell": 1}, "mean_difference": -0.065, "mean_absolute_difference_as_percent_of_the_mean_size": 0.5, "mean_absolute_difference_in_changes_between_members_as_percent_of_their_mean_size": 4.2}, "CCSD(T) against ωB97M-V": {"on_each_member's_sign": {"agree": 4, "disagree": 0}, "on_each_pair's_order": {"agree": 5, "disagree": 0, "too_close_to_tell": 1}, "mean_difference": -0.015, "mean_absolute_difference_as_percent_of_the_mean_size": 0.2, "mean_absolute_difference_in_changes_between_members_as_percent_of_their_mean_size": 6.2}}}, {"quantity": "the threshold at 0 K of dissociative attachment, with the electron on what remains, in eV", "methods_and_checks": ["A threshold is the least energy that an electron has to bring for the parts at rest, with no barrier or resonance calculated, and a negative one means that the step gives out energy. Single points in PySCF, in a triple-zeta basis with diffuse functions (quadruple zeta for CCSD(T)), on ωB97X-D3(BJ) structures, with a shared spin–orbit shift and, unless the value is vertical, zero-point energy. A member may never have been made. Each ion has the lowest form that any start reached. Other isomers weren't searched for, and may lie lower. Thresholds of attachment aren't checked against measurements."], "members": [{"member": "e⁻ + TaF4Cl → TaF3Cl⁻ + F", "ωB97M-V": 3.84, "PBE0-D3(BJ)": 4.0, "r²SCAN-D4": 4.31, "B2GP-PLYP-D3(BJ)": 3.96, "CCSD(T)": 3.82}, {"member": "e⁻ + MoF4Cl → MoF3Cl⁻ + F", "note": "CCSD(T) is unsure, since its triples move it by 0.69 eV for this value.", "ωB97M-V": 1.28, "PBE0-D3(BJ)": 1.41, "r²SCAN-D4": 1.94, "B2GP-PLYP-D3(BJ)": 1.47, "CCSD(T)": 1.31}, {"member": "e⁻ + WF4Cl → WF3Cl⁻ + F", "ωB97M-V": 2.4, "PBE0-D3(BJ)": 2.6, "r²SCAN-D4": 2.91, "B2GP-PLYP-D3(BJ)": 2.52, "CCSD(T)": 2.35}, {"member": "e⁻ + SF4Cl → SF3Cl⁻ + F", "ωB97M-V": -0.41, "PBE0-D3(BJ)": -0.42, "r²SCAN-D4": -0.35, "B2GP-PLYP-D3(BJ)": -0.57, "CCSD(T)": -0.41}], "agreement": {"margin": 0.05, "all methods": {"on_each_member's_sign": {"agree": 4, "disagree": 0}, "on_each_pair's_order": {"agree": 6, "disagree": 0}}, "PBE0-D3(BJ) against ωB97M-V": {"on_each_member's_sign": {"agree": 4, "disagree": 0}, "on_each_pair's_order": {"agree": 6, "disagree": 0}, "mean_difference": 0.12, "mean_absolute_difference_as_percent_of_the_mean_size": 6.3, "mean_absolute_difference_in_changes_between_members_as_percent_of_their_mean_size": 4.8}, "r²SCAN-D4 against ωB97M-V": {"on_each_member's_sign": {"agree": 4, "disagree": 0}, "on_each_pair's_order": {"agree": 6, "disagree": 0}, "mean_difference": 0.425, "mean_absolute_difference_as_percent_of_the_mean_size": 21.4, "mean_absolute_difference_in_changes_between_members_as_percent_of_their_mean_size": 13.3}, "B2GP-PLYP-D3(BJ) against ωB97M-V": {"on_each_member's_sign": {"agree": 4, "disagree": 0}, "on_each_pair's_order": {"agree": 6, "disagree": 0}, "mean_difference": 0.0675, "mean_absolute_difference_as_percent_of_the_mean_size": 7.4, "mean_absolute_difference_in_changes_between_members_as_percent_of_their_mean_size": 7.6}, "CCSD(T) against ωB97M-V": {"on_each_member's_sign": {"agree": 4, "disagree": 0}, "on_each_pair's_order": {"agree": 6, "disagree": 0}, "mean_difference": -0.01, "mean_absolute_difference_as_percent_of_the_mean_size": 1.3, "mean_absolute_difference_in_changes_between_members_as_percent_of_their_mean_size": 1.9}}}]}